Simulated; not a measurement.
{"formula": "NaCr3V2Se8", "space_group": "C2/m", "property": "Bader charges", "method": {"name": "r²SCAN, with Bader's analysis of the density", "program": "our DFT code", "known_error": "In our tests on over 100 crystals, our DFT code's and VASP's mean charges of an element differed by 0.01 e in the median, and by about 0.3 e at most, in perchlorates, where our DFT code's match a calculation with all the electrons."}, "notes": ["Sites are numbered by element in the order of the structure's list, and are given only where an element's atoms differ by 0.05 e or more.", "A Bader charge is not an oxidation state: in a salt it's usually smaller, and in an alloy it also counts how the atoms share the space.", "Our own script averages the atoms' charges, and gives any maximum of the density on a bond between two like atoms of a non-metal or metalloid to those atoms.", "The remaining notes are on the crystal's structure and ground state.", "r²SCAN can choose the wrong magnetic order, or give one to a crystal that really has none."], "caution": "The crystal's structure or ground state is in some doubt; see the notes after the results.", "values": {"mean_charges_e": {"Na": 0.9, "Cr": 1.26, "V": 1.36, "Se": -0.92}, "charges_of_unlike_sites_e": {"Se1": -0.87, "Se2": -0.98, "Se3": -0.91, "Se4": -0.94}, "mean_basin_volumes_Å3": {"Na": 11.9, "Cr": 10.7, "V": 10.6, "Se": 28.8}}, "structure": {"cell": {"a": 19.055, "b": 3.668, "c": 8.891, "beta": 107.88}, "sites": [["Na", "2a", 0, 0, 0], ["Cr", "2d", 0, 0.5, 0.5], ["Cr", "4i", 0.1564, 0, 0.4664], ["V", "4i", 0.2102, 0, 0.8542], ["Se", "4i", 0.0798, 0, 0.6476], ["Se", "4i", 0.262, 0, 0.3427], ["Se", "4i", 0.3388, 0, 0.0115], ["Se", "4i", 0.4231, 0, 0.6924]], "relaxed_in": "r²SCAN", "starting_structure": "a calculated one, made by putting other elements into a structure from the Materials Project or the Crystallography Open Database and relaxing it with the learned potential PET-OMat"}, "ground_state": {"method": "r²SCAN", "program": "our DFT code", "energy_above_hull_meV_per_atom": 22, "magnetic_order": "ferromagnetic"}, "notes_on_the_results": {"notes": ["The remaining notes are on the crystal's structure and ground state.", "Without a U, the gap in r²SCAN of a compound with moments on an open d shell can be several times too narrow."]}, "run_times": {"this_property": ["Our DFT code, r²SCAN single point with Bader charges (14 atoms, 150 k-points, spin-polarised): 77 s on 16 vCPUs (Intel Xeon)."]}}